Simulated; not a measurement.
{"material": "amorphous Mg₀.₆Ti₀.₄O₁.₄ on GaN", "family": "amorphous insulators on GaN and silicon carbide", "design": {"channel": "GaN", "host": "Mg", "guest": "Ti", "share": 0.4, "nitrogen": 0}, "what": "one periodic stack of amorphous Mg₀.₆Ti₀.₄O₁.₄ and GaN(0001), with two interfaces", "formula": "Ga120Mg30Ti20H18N120O79", "method": "Quenched from the melt with the learned potential PET-MAD, and partly relaxed in r²SCAN with the channel's inner planes held. The barriers use this stack's line-up, HSE06 edges for the channel, and dielectric-dependent PBE0 edges for the vibrating glass. The channel is two mirrored halves, whose backs are capped with hydrogen and face each other across a gap.", "check_against_measurements": {"summary": "Barriers for holes were compared with 18 photoemission values from three groups, mostly of simple oxides on GaN. A change of insulator within one group's values was 0.63 eV off, against 1.03 eV for predicting no change, but among the metal oxides alone it was hardly better than predicting no change. Barriers for electrons failed the same check (1.6 eV off, no better than no change), and oxynitrides, the interface's own dipole and the other properties are unchecked.", "properties": {"barrier for holes": {"bar": "missed, with an error in a change of 0.63 eV, where 0.5 was allowed and predicting no change gives 1.03", "least_change_taken_as_resolved": "0.65 eV"}}, "failed": {"barrier for electrons": "an error in a change of 1.63 eV, against a bar of 0.50 and 1.60 for predicting no change"}}, "known_limit": "Against 12 measured cases on GaN and SiC, ten of this method's conduction edges were within about 0.8 eV, as often high as low. MgO's was about 3 eV too low, and that of an oxide of Al and Ti 1.5 eV too high. So a change in the barrier for electrons between insulators was no better than predicting none.", "caveats": ["By our own rule, a cell is partly crystallised if its cations' strongest Bragg peak is over half a perfect crystal's. Glassy ones have 0.15 to 0.4 of it, and some lie between.", "The hybrid's gaps of these glasses can miss those of real films by about 2 eV either way. Silica's is 9.9 eV against a measured 8.9 (Afanas'ev and Stesmans, 2000), and MgO's barriers on GaN are 2.3 eV for holes and 0.1 for electrons, against a measured 1.2 and 2.8 (Supardan and colleagues, 2019)."], "why_null": "On GaN, this method put the conduction edge about 3 eV too low for MgO, and 1.5 eV too high for an oxide of Al and Ti, so it gives no barrier for electrons for insulators like those.", "against_photoemission": "This very pair wasn't compared. In the check's MgO on GaN, the insulator's conduction edge over the channel's valence edge is 2.91 eV below one group's measured value, and the barrier for holes is 1.12 eV above one group's measured value. This design may miss by another amount.", "quench_ps": 13.8, "partly_crystallised": false, "strongest_bragg_peak_of_the_cations": 0.368, "barriers_ev": {"electrons": null, "holes": 1.452}, "r2scan_gap_at_one_k_point_ev": 2.256, "largest_force_left_ev_angstrom": 0.121, "structure_from_learned_potential": {"lattice_angstrom": [[9.567, 5.524, 0.0], [-9.567, 5.524, 0.0], [0.0, 0.0, 46.215]], "sites_fractional": [["Ga", 0.9967, 0.5017, 0.6071], ["Ga", 0.1618, 0.8379, 0.607], ["Ga", 0.995, 0.9991, 0.6069], ["Ga", 0.1615, 0.3359, 0.6063], ["Ga", 0.3305, 0.6722, 0.6048], ["Ga", 0.3304, 0.1706, 0.6073], ["Ga", 0.4985, 0.5011, 0.607], ["Ga", 0.6601, 0.8355, 0.6068], ["Ga", 0.4965, 0.0047, 0.6063], ["Ga", 0.6654, 0.337, 0.6082], ["Ga", 0.8311, 0.6696, 0.6084], ["Ga", 0.8316, 0.1712, 0.608], ["N", 0.1616, 0.6703, 0.593], ["N", 0.3293, 0.0031, 0.593], ["N", 0.1622, 0.1682, 0.5935], ["N", 0.33, 0.5025, 0.5929], ["N", 0.4966, 0.8386, 0.592], ["N", 0.4991, 0.3337, 0.5931], ["N", 0.6656, 0.6704, 0.5939], ["N", 0.83, 0.0032, 0.5937], ["N", 0.6652, 0.1705, 0.5938], ["N", 0.8299, 0.5028, 0.5937], ["N", 0.9949, 0.8341, 0.5929], ["N", 0.996, 0.3353, 0.5927], ["Ga", 0.1657, 0.6671, 0.5509], ["Ga", 0.3327, 0.0003, 0.551], ["Ga", 0.1662, 0.1667, 0.5511], ["Ga", 0.3331, 0.5, 0.5509], ["Ga", 0.4999, 0.8342, 0.5503], ["Ga", 0.5001, 0.3331, 0.5511], ["Ga", 0.667, 0.6672, 0.5514], ["Ga", 0.8331, 0.0007, 0.5513], ["Ga", 0.6669, 0.1675, 0.5513], ["Ga", 0.8327, 0.5004, 0.5514], ["Ga", 0.9991, 0.833, 0.551], ["Ga", 0.9993, 0.3335, 0.5508], ["N", 0.0, 0.5, 0.5371], ["N", 0.1667, 0.8333, 0.5371], ["N", 0.0, 0.0, 0.5371], ["N", 0.1667, 0.3333, 0.5371], ["N", 0.3333, 0.6667, 0.5371], ["N", 0.3333, 0.1667, 0.5371], ["N", 0.5, 0.5, 0.5371], ["N", 0.6667, 0.8333, 0.5371], ["N", 0.5, 0.0, 0.5371], ["N", 0.6667, 0.3333, 0.5371], ["N", 0.8333, 0.6667, 0.5371], ["N", 0.8333, 0.1667, 0.5371], ["Ga", 0.0, 0.5, 0.4947], ["Ga", 0.1667, 0.8333, 0.4947], ["Ga", 0.0, 0.0, 0.4947], ["Ga", 0.1667, 0.3333, 0.4947], ["Ga", 0.3333, 0.6667, 0.4947], ["Ga", 0.3333, 0.1667, 0.4947], ["Ga", 0.5, 0.5, 0.4947], ["Ga", 0.6667, 0.8333, 0.4947], ["Ga", 0.5, 0.0, 0.4947], ["Ga", 0.6667, 0.3333, 0.4947], ["Ga", 0.8333, 0.6667, 0.4947], ["Ga", 0.8333, 0.1667, 0.4947], ["N", 0.1667, 0.6667, 0.4809], ["N", 0.3333, 1.0, 0.4809], ["N", 0.1667, 0.1667, 0.4809], ["N", 0.3333, 0.5, 0.4809], ["N", 0.5, 0.8333, 0.4809], ["N", 0.5, 0.3333, 0.4809], ["N", 0.6667, 0.6667, 0.4809], ["N", 0.8333, 1.0, 0.4809], ["N", 0.6667, 0.1667, 0.4809], ["N", 0.8333, 0.5, 0.4809], ["N", 0.0, 0.8333, 0.4809], ["N", 1.0, 0.3333, 0.4809], ["Ga", 0.1667, 0.6667, 0.4385], ["Ga", 0.3333, 1.0, 0.4385], ["Ga", 0.1667, 0.1667, 0.4385], ["Ga", 0.3333, 0.5, 0.4385], ["Ga", 0.5, 0.8333, 0.4385], ["Ga", 0.5, 0.3333, 0.4385], ["Ga", 0.6667, 0.6667, 0.4385], ["Ga", 0.8333, 1.0, 0.4385], ["Ga", 0.6667, 0.1667, 0.4385], ["Ga", 0.8333, 0.5, 0.4385], ["Ga", 0.0, 0.8333, 0.4385], ["Ga", 1.0, 0.3333, 0.4385], ["N", 0.0, 0.5, 0.4247], ["N", 0.1667, 0.8333, 0.4247], ["N", 0.0, 0.0, 0.4247], ["N", 0.1667, 0.3333, 0.4247], ["N", 0.3333, 0.6667, 0.4247], ["N", 0.3333, 0.1667, 0.4247], ["N", 0.5, 0.5, 0.4247], ["N", 0.6667, 0.8333, 0.4247], ["N", 0.5, 0.0, 0.4247], ["N", 0.6667, 0.3333, 0.4247], ["N", 0.8333, 0.6667, 0.4247], ["N", 0.8333, 0.1667, 0.4247], ["Ga", 0.0, 0.5, 0.3823], ["Ga", 0.1667, 0.8333, 0.3823], ["Ga", 0.0, 0.0, 0.3823], ["Ga", 0.1667, 0.3333, 0.3823], ["Ga", 0.3333, 0.6667, 0.3823], ["Ga", 0.3333, 0.1667, 0.3823], ["Ga", 0.5, 0.5, 0.3823], ["Ga", 0.6667, 0.8333, 0.3823], ["Ga", 0.5, 0.0, 0.3823], ["Ga", 0.6667, 0.3333, 0.3823], ["Ga", 0.8333, 0.6667, 0.3823], ["Ga", 0.8333, 0.1667, 0.3823], ["N", 0.1667, 0.6667, 0.3685], ["N", 0.3333, 1.0, 0.3685], ["N", 0.1667, 0.1667, 0.3685], ["N", 0.3333, 0.5, 0.3685], ["N", 0.5, 0.8333, 0.3685], ["N", 0.5, 0.3333, 0.3685], ["N", 0.6667, 0.6667, 0.3685], ["N", 0.8333, 1.0, 0.3685], ["N", 0.6667, 0.1667, 0.3685], ["N", 0.8333, 0.5, 0.3685], ["N", 0.0, 0.8333, 0.3685], ["N", 1.0, 0.3333, 0.3685], ["H", 0.3333, 1.0, 0.3464], ["H", 0.1667, 0.1667, 0.3464], ["H", 0.3333, 0.5, 0.3464], ["H", 0.5, 0.8333, 0.3464], ["H", 0.6667, 0.6667, 0.3464], ["H", 0.6667, 0.1667, 0.3464], ["H", 0.8333, 0.5, 0.3464], ["H", 0.0, 0.8333, 0.3464], ["H", 1.0, 0.3333, 0.3464], ["Ga", 0.0022, 0.493, 0.9995], ["Ga", 0.1726, 0.8319, 0.9996], ["Ga", 0.0028, 0.9944, 0.001], ["Ga", 0.1674, 0.3257, 0.9997], ["Ga", 0.3374, 0.6639, 0.0027], ["Ga", 0.3357, 0.1651, 0.0003], ["Ga", 0.503, 0.5005, 0.9985], ["Ga", 0.6699, 0.8316, 0.0007], ["Ga", 0.5027, 0.9979, 0.0002], ["Ga", 0.6693, 0.3301, 0.9974], ["Ga", 0.8403, 0.6651, 0.0005], ["Ga", 0.8347, 0.159, 0.0001], ["N", 0.1674, 0.6625, 0.0135], ["N", 0.3351, 0.9987, 0.0142], ["N", 0.1678, 0.1615, 0.0144], ["N", 0.3339, 0.493, 0.0138], ["N", 0.5044, 0.8319, 0.0148], ["N", 0.5039, 0.3341, 0.0124], ["N", 0.6712, 0.6646, 0.0133], ["N", 0.8359, 0.9953, 0.0143], ["N", 0.6718, 0.1664, 0.0137], ["N", 0.8362, 0.4957, 0.0133], ["N", 0.0058, 0.8304, 0.0146], ["N", 0.0013, 0.3272, 0.0136], ["Ga", 0.166, 0.6663, 0.056], ["Ga", 0.3333, 0.9997, 0.0561], ["Ga", 0.1669, 0.1661, 0.0563], ["Ga", 0.3335, 0.4982, 0.0561], ["Ga", 0.5011, 0.834, 0.0566], ["Ga", 0.5012, 0.3337, 0.0553], ["Ga", 0.6672, 0.6663, 0.0559], ["Ga", 0.8337, 0.9996, 0.0564], ["Ga", 0.6675, 0.1673, 0.0557], ["Ga", 0.8334, 0.4988, 0.0556], ["Ga", 0.001, 0.833, 0.0564], ["Ga", 0.0001, 0.3325, 0.0559], ["N", 0.0, 0.5, 0.07], ["N", 0.1667, 0.8333, 0.07], ["N", 0.0, 0.0, 0.07], ["N", 0.1667, 0.3333, 0.07], ["N", 0.3333, 0.6667, 0.07], ["N", 0.3333, 0.1667, 0.07], ["N", 0.5, 0.5, 0.07], ["N", 0.6667, 0.8333, 0.07], ["N", 0.5, 0.0, 0.07], ["N", 0.6667, 0.3333, 0.07], ["N", 0.8333, 0.6667, 0.07], ["N", 0.8333, 0.1667, 0.07], ["Ga", 0.0, 0.5, 0.1124], ["Ga", 0.1667, 0.8333, 0.1124], ["Ga", 0.0, 0.0, 0.1124], ["Ga", 0.1667, 0.3333, 0.1124], ["Ga", 0.3333, 0.6667, 0.1124], ["Ga", 0.3333, 0.1667, 0.1124], ["Ga", 0.5, 0.5, 0.1124], ["Ga", 0.6667, 0.8333, 0.1124], ["Ga", 0.5, 0.0, 0.1124], ["Ga", 0.6667, 0.3333, 0.1124], ["Ga", 0.8333, 0.6667, 0.1124], ["Ga", 0.8333, 0.1667, 0.1124], ["N", 0.1667, 0.6667, 0.1262], ["N", 0.3333, 1.0, 0.1262], ["N", 0.1667, 0.1667, 0.1262], ["N", 0.3333, 0.5, 0.1262], ["N", 0.5, 0.8333, 0.1262], ["N", 0.5, 0.3333, 0.1262], ["N", 0.6667, 0.6667, 0.1262], ["N", 0.8333, 1.0, 0.1262], ["N", 0.6667, 0.1667, 0.1262], ["N", 0.8333, 0.5, 0.1262], ["N", 0.0, 0.8333, 0.1262], ["N", 1.0, 0.3333, 0.1262], ["Ga", 0.1667, 0.6667, 0.1686], ["Ga", 0.3333, 1.0, 0.1686], ["Ga", 0.1667, 0.1667, 0.1686], ["Ga", 0.3333, 0.5, 0.1686], ["Ga", 0.5, 0.8333, 0.1686], ["Ga", 0.5, 0.3333, 0.1686], ["Ga", 0.6667, 0.6667, 0.1686], ["Ga", 0.8333, 1.0, 0.1686], ["Ga", 0.6667, 0.1667, 0.1686], ["Ga", 0.8333, 0.5, 0.1686], ["Ga", 0.0, 0.8333, 0.1686], ["Ga", 1.0, 0.3333, 0.1686], ["N", 0.0, 0.5, 0.1824], ["N", 0.1667, 0.8333, 0.1824], ["N", 0.0, 0.0, 0.1824], ["N", 0.1667, 0.3333, 0.1824], ["N", 0.3333, 0.6667, 0.1824], ["N", 0.3333, 0.1667, 0.1824], ["N", 0.5, 0.5, 0.1824], ["N", 0.6667, 0.8333, 0.1824], ["N", 0.5, 0.0, 0.1824], ["N", 0.6667, 0.3333, 0.1824], ["N", 0.8333, 0.6667, 0.1824], ["N", 0.8333, 0.1667, 0.1824], ["Ga", 0.0, 0.5, 0.2248], ["Ga", 0.1667, 0.8333, 0.2248], ["Ga", 0.0, 0.0, 0.2248], ["Ga", 0.1667, 0.3333, 0.2248], ["Ga", 0.3333, 0.6667, 0.2248], ["Ga", 0.3333, 0.1667, 0.2248], ["Ga", 0.5, 0.5, 0.2248], ["Ga", 0.6667, 0.8333, 0.2248], ["Ga", 0.5, 0.0, 0.2248], ["Ga", 0.6667, 0.3333, 0.2248], ["Ga", 0.8333, 0.6667, 0.2248], ["Ga", 0.8333, 0.1667, 0.2248], ["N", 0.1667, 0.6667, 0.2386], ["N", 0.3333, 1.0, 0.2386], ["N", 0.1667, 0.1667, 0.2386], ["N", 0.3333, 0.5, 0.2386], ["N", 0.5, 0.8333, 0.2386], ["N", 0.5, 0.3333, 0.2386], ["N", 0.6667, 0.6667, 0.2386], ["N", 0.8333, 1.0, 0.2386], ["N", 0.6667, 0.1667, 0.2386], ["N", 0.8333, 0.5, 0.2386], ["N", 0.0, 0.8333, 0.2386], ["N", 1.0, 0.3333, 0.2386], ["H", 0.3333, 1.0, 0.2607], ["H", 0.1667, 0.1667, 0.2607], ["H", 0.3333, 0.5, 0.2607], ["H", 0.5, 0.8333, 0.2607], ["H", 0.6667, 0.6667, 0.2607], ["H", 0.6667, 0.1667, 0.2607], ["H", 0.8333, 0.5, 0.2607], ["H", 0.0, 0.8333, 0.2607], ["H", 1.0, 0.3333, 0.2607], ["O", 0.1382, 0.4434, 0.9119], ["Ti", 0.4896, 0.848, 0.6686], ["Mg", 0.0128, 0.5339, 0.7186], ["O", 0.49, 0.0162, 0.647], ["Mg", 0.163, 0.6782, 0.6661], ["Mg", 0.6651, 0.1595, 0.9404], ["O", 0.3205, 0.1679, 0.6473], ["O", 0.9913, 0.1843, 0.6917], ["O", 0.7632, 0.6438, 0.8575], ["Mg", 0.0617, 0.4351, 0.8726], ["Ti", 0.8431, 0.268, 0.8276], ["O", 0.0642, 0.9114, 0.8054], ["O", 0.6706, 0.834, 0.9592], ["O", 0.8353, 0.1836, 0.6484], ["O", 0.1841, 0.8349, 0.9586], ["O", 0.6203, 0.8284, 0.7981], ["O", 0.5558, 0.0543, 0.7797], ["Ti", 0.8115, 0.5084, 0.6736], ["O", 0.5136, 0.5384, 0.9585], ["Mg", 0.1872, 0.643, 0.9372], ["Mg", 0.3512, 0.0144, 0.9396], ["O", 0.0407, 0.7991, 0.8615], ["Mg", 0.1978, 0.8814, 0.8336], ["Mg", 0.667, 0.173, 0.6709], ["O", 0.011, 0.4723, 0.9588], ["O", 0.1902, 0.4338, 0.7444], ["O", 0.9984, 0.4989, 0.6468], ["Ti", 0.3318, 0.5114, 0.897], ["Ti", 0.9045, 0.6214, 0.8807], ["O", 0.3688, 0.0146, 0.8551], ["Ti", 0.9857, 0.8386, 0.6754], ["O", 0.6907, 0.405, 0.7615], ["O", 0.9272, 0.4927, 0.8624], ["O", 0.8816, 0.6715, 0.9613], ["Mg", 0.9009, 0.7933, 0.831], ["O", 0.728, 0.9398, 0.9059], ["Mg", 0.9457, 0.0525, 0.7263], ["O", 0.3336, 0.3422, 0.9127], ["O", 0.5031, 0.0135, 0.962], ["O", 0.1428, 0.2853, 0.9602], ["Mg", 0.8176, 0.0004, 0.6678], ["O", 0.1514, 0.3372, 0.6469], ["Ti", 0.3435, 0.5344, 0.7178], ["Ti", 0.3704, 0.9054, 0.7728], ["Mg", 0.8417, 0.0957, 0.8778], ["O", 0.3466, 0.4031, 0.6966], ["O", 0.393, 0.2935, 0.7551], ["Mg", 0.2908, 0.4069, 0.8273], ["O", 0.5419, 0.6144, 0.905], ["O", 0.4811, 0.4841, 0.6454], ["O", 0.161, 0.0014, 0.6912], ["O", 0.2401, 0.7862, 0.7991], ["O", 0.7144, 0.3416, 0.8156], ["O", 0.0294, 0.675, 0.9157], ["O", 0.6831, 0.3373, 0.9578], ["Ti", 0.6935, 0.9939, 0.7828], ["Mg", 0.1442, 0.5316, 0.781], ["O", 0.9876, 0.9637, 0.9611], ["Mg", 0.55, 0.2411, 0.7858], ["O", 0.8902, 0.9547, 0.8559], ["O", 0.8643, 0.3735, 0.693], ["O", 0.897, 0.8429, 0.9124], ["Mg", 0.1947, 0.0708, 0.7841], ["Mg", 0.8516, 0.4927, 0.9393], ["O", 0.1767, 0.0173, 0.9172], ["O", 0.8464, 0.6711, 0.6491], ["O", 0.1285, 0.1384, 0.7473], ["Mg", 0.5852, 0.8523, 0.7246], ["Ti", 0.2065, 0.1883, 0.9342], ["O", 0.9846, 0.6672, 0.6923], ["Ti", 0.3668, 0.1945, 0.8423], ["Mg", 0.5735, 0.4511, 0.7361], ["O", 0.8727, 0.6421, 0.7994], ["Mg", 0.7335, 0.7753, 0.8839], ["O", 0.2649, 0.4941, 0.8614], ["Mg", 0.4708, 0.6678, 0.7789], ["Mg", 0.0175, 0.1156, 0.8297], ["O", 0.7523, 0.5157, 0.9062], ["Mg", 0.3337, 0.5114, 0.6598], ["Ti", 0.3251, 0.0095, 0.6717], ["O", 0.8512, 0.2797, 0.914], ["O", 0.3522, 0.6655, 0.9632], ["Ti", 0.843, 0.4815, 0.7858], ["O", 0.8392, 0.1267, 0.805], ["O", 0.4551, 0.7011, 0.6954], ["O", 0.983, 0.9874, 0.6471], ["O", 0.9662, 0.415, 0.8028], ["O", 0.7593, 0.9781, 0.7474], ["O", 0.883, 0.8858, 0.6973], ["O", 0.6713, 0.3446, 0.6492], ["Mg", 0.0571, 0.9735, 0.8809], ["O", 0.1705, 0.2355, 0.8005], ["O", 0.8361, 0.1344, 0.9592], ["Ti", 0.5062, 0.6911, 0.9415], ["O", 0.44, 0.1568, 0.6956], ["O", 0.3684, 0.1256, 0.8058], ["O", 0.9777, 0.2589, 0.8515], ["O", 0.1557, 0.8472, 0.6471], ["O", 0.4518, 0.3825, 0.8312], ["O", 0.2553, 0.9583, 0.7549], ["Ti", 0.2437, 0.3211, 0.7654], ["Mg", 0.4913, 0.344, 0.6699], ["O", 0.3632, 0.6788, 0.9123], ["O", 0.5125, 0.0858, 0.9106], ["Ti", 0.0142, 0.8147, 0.9386], ["O", 0.0007, 0.1391, 0.9158], ["O", 0.493, 0.5805, 0.7429], ["O", 0.1897, 0.138, 0.8536], ["O", 0.0149, 0.5835, 0.759], ["O", 0.7036, 0.1378, 0.8563], ["O", 0.6413, 0.8582, 0.6456], ["Ti", 0.8472, 0.9782, 0.9356], ["Mg", 0.2849, 0.1144, 0.7265], ["O", 0.5342, 0.2728, 0.8678], ["Ti", 0.5374, 0.1121, 0.8733], ["Mg", 0.1442, 0.1624, 0.6665], ["Mg", 0.0624, 0.7679, 0.7788], ["O", 0.33, 0.8565, 0.6865], ["O", 0.153, 0.5107, 0.6923], ["Ti", 0.9935, 0.3053, 0.9355], ["Ti", 0.0012, 0.3416, 0.6732], ["Mg", 0.6467, 0.4466, 0.8451], ["O", 0.3038, 0.5088, 0.793], ["Mg", 0.5645, 0.4552, 0.9231], ["O", 0.3341, 0.6835, 0.6448], ["O", 0.6358, 0.986, 0.6913], ["O", 0.6704, 0.4774, 0.6968], ["O", 0.3242, 0.1687, 0.9601], ["O", 0.4226, 0.7948, 0.7535]]}, "structure_after_r2scan": {"lattice_angstrom": [[9.567, 5.524, 0.0], [-9.567, 5.524, 0.0], [0.0, 0.0, 46.215]], "sites_fractional": [["Ga", 0.9965, 0.5005, 0.607], ["Ga", 0.1618, 0.8366, 0.6069], ["Ga", 0.9951, 0.9982, 0.6071], ["Ga", 0.1602, 0.334, 0.606], ["Ga", 0.3307, 0.6712, 0.6048], ["Ga", 0.33, 0.1691, 0.6071], ["Ga", 0.4987, 0.4998, 0.6069], ["Ga", 0.6603, 0.8347, 0.6069], ["Ga", 0.4961, 0.0032, 0.606], ["Ga", 0.6654, 0.3361, 0.608], ["Ga", 0.8312, 0.6686, 0.6085], ["Ga", 0.8309, 0.1703, 0.6079], ["N", 0.1619, 0.6692, 0.5931], ["N", 0.329, 0.002, 0.593], ["N", 0.1619, 0.1671, 0.5935], ["N", 0.3297, 0.5014, 0.5931], ["N", 0.4968, 0.8375, 0.5921], ["N", 0.4989, 0.3326, 0.5931], ["N", 0.6657, 0.6697, 0.594], ["N", 0.83, 0.0025, 0.5939], ["N", 0.6649, 0.1696, 0.5937], ["N", 0.8302, 0.5023, 0.5937], ["N", 0.9949, 0.8333, 0.5931], ["N", 0.9952, 0.3342, 0.5926], ["Ga", 0.1656, 0.667, 0.5509], ["Ga", 0.3327, 0.0002, 0.5509], ["Ga", 0.1661, 0.1665, 0.5511], ["Ga", 0.333, 0.4999, 0.5509], ["Ga", 0.5, 0.8342, 0.5504], ["Ga", 0.5002, 0.333, 0.5511], ["Ga", 0.6671, 0.6672, 0.5514], ["Ga", 0.8331, 0.0007, 0.5514], ["Ga", 0.6668, 0.1675, 0.5512], ["Ga", 0.8327, 0.5004, 0.5514], ["Ga", 0.999, 0.833, 0.551], ["Ga", 0.9992, 0.3334, 0.5508], ["N", 0.0, 0.5, 0.5371], ["N", 0.1667, 0.8333, 0.5371], ["N", 0.0, 0.0, 0.5371], ["N", 0.1667, 0.3333, 0.5371], ["N", 0.3333, 0.6667, 0.5371], ["N", 0.3333, 0.1667, 0.5371], ["N", 0.5, 0.5, 0.5371], ["N", 0.6667, 0.8333, 0.5371], ["N", 0.5, 0.0, 0.5371], ["N", 0.6667, 0.3333, 0.5371], ["N", 0.8333, 0.6667, 0.5371], ["N", 0.8333, 0.1667, 0.5371], ["Ga", 0.0, 0.5, 0.4947], ["Ga", 0.1667, 0.8333, 0.4947], ["Ga", 0.0, 0.0, 0.4947], ["Ga", 0.1667, 0.3333, 0.4947], ["Ga", 0.3333, 0.6667, 0.4947], ["Ga", 0.3333, 0.1667, 0.4947], ["Ga", 0.5, 0.5, 0.4947], ["Ga", 0.6667, 0.8333, 0.4947], ["Ga", 0.5, 0.0, 0.4947], ["Ga", 0.6667, 0.3333, 0.4947], ["Ga", 0.8333, 0.6667, 0.4947], ["Ga", 0.8333, 0.1667, 0.4947], ["N", 0.1667, 0.6667, 0.4809], ["N", 0.3333, 1.0, 0.4809], ["N", 0.1667, 0.1667, 0.4809], ["N", 0.3333, 0.5, 0.4809], ["N", 0.5, 0.8333, 0.4809], ["N", 0.5, 0.3333, 0.4809], ["N", 0.6667, 0.6667, 0.4809], ["N", 0.8333, 1.0, 0.4809], ["N", 0.6667, 0.1667, 0.4809], ["N", 0.8333, 0.5, 0.4809], ["N", 0.0, 0.8333, 0.4809], ["N", 1.0, 0.3333, 0.4809], ["Ga", 0.1667, 0.6667, 0.4385], ["Ga", 0.3333, 1.0, 0.4385], ["Ga", 0.1667, 0.1667, 0.4385], ["Ga", 0.3333, 0.5, 0.4385], ["Ga", 0.5, 0.8333, 0.4385], ["Ga", 0.5, 0.3333, 0.4385], ["Ga", 0.6667, 0.6667, 0.4385], ["Ga", 0.8333, 1.0, 0.4385], ["Ga", 0.6667, 0.1667, 0.4385], ["Ga", 0.8333, 0.5, 0.4385], ["Ga", 0.0, 0.8333, 0.4385], ["Ga", 1.0, 0.3333, 0.4385], ["N", 0.0, 0.5, 0.4247], ["N", 0.1667, 0.8333, 0.4247], ["N", 0.0, 0.0, 0.4247], ["N", 0.1667, 0.3333, 0.4247], ["N", 0.3333, 0.6667, 0.4247], ["N", 0.3333, 0.1667, 0.4247], ["N", 0.5, 0.5, 0.4247], ["N", 0.6667, 0.8333, 0.4247], ["N", 0.5, 0.0, 0.4247], ["N", 0.6667, 0.3333, 0.4247], ["N", 0.8333, 0.6667, 0.4247], ["N", 0.8333, 0.1667, 0.4247], ["Ga", 0.0, 0.5, 0.3823], ["Ga", 0.1667, 0.8333, 0.3823], ["Ga", 0.0, 0.0, 0.3823], ["Ga", 0.1667, 0.3333, 0.3823], ["Ga", 0.3333, 0.6667, 0.3823], ["Ga", 0.3333, 0.1667, 0.3823], ["Ga", 0.5, 0.5, 0.3823], ["Ga", 0.6667, 0.8333, 0.3823], ["Ga", 0.5, 0.0, 0.3823], ["Ga", 0.6667, 0.3333, 0.3823], ["Ga", 0.8333, 0.6667, 0.3823], ["Ga", 0.8333, 0.1667, 0.3823], ["N", 0.1667, 0.6667, 0.3685], ["N", 0.3333, 1.0, 0.3685], ["N", 0.1667, 0.1667, 0.3685], ["N", 0.3333, 0.5, 0.3685], ["N", 0.5, 0.8333, 0.3685], ["N", 0.5, 0.3333, 0.3685], ["N", 0.6667, 0.6667, 0.3685], ["N", 0.8333, 1.0, 0.3685], ["N", 0.6667, 0.1667, 0.3685], ["N", 0.8333, 0.5, 0.3685], ["N", 0.0, 0.8333, 0.3685], ["N", 1.0, 0.3333, 0.3685], ["H", 0.3333, 1.0, 0.3464], ["H", 0.1667, 0.1667, 0.3464], ["H", 0.3333, 0.5, 0.3464], ["H", 0.5, 0.8333, 0.3464], ["H", 0.6667, 0.6667, 0.3464], ["H", 0.6667, 0.1667, 0.3464], ["H", 0.8333, 0.5, 0.3464], ["H", 0.0, 0.8333, 0.3464], ["H", 1.0, 0.3333, 0.3464], ["Ga", 0.0049, 0.4949, 0.9997], ["Ga", 0.1734, 0.8347, 0.0001], ["Ga", 0.0028, 0.9954, 0.0006], ["Ga", 0.1668, 0.3262, 0.9998], ["Ga", 0.3382, 0.666, 0.0022], ["Ga", 0.3356, 0.1661, 0.0008], ["Ga", 0.5028, 0.5014, 0.9995], ["Ga", 0.6703, 0.8323, 0.0005], ["Ga", 0.5035, 0.0004, 0.0006], ["Ga", 0.6687, 0.334, 0.9976], ["Ga", 0.8416, 0.666, 0.0004], ["Ga", 0.8354, 0.1598, 0.9997], ["N", 0.1692, 0.665, 0.0135], ["N", 0.3362, 0.0006, 0.0147], ["N", 0.1676, 0.1623, 0.0145], ["N", 0.3334, 0.4945, 0.0138], ["N", 0.5055, 0.8336, 0.0146], ["N", 0.5035, 0.3349, 0.0129], ["N", 0.6726, 0.6659, 0.0134], ["N", 0.8362, 0.9961, 0.0142], ["N", 0.6737, 0.17, 0.0134], ["N", 0.8379, 0.497, 0.0132], ["N", 0.0059, 0.8319, 0.0146], ["N", 0.0015, 0.3276, 0.0137], ["Ga", 0.1663, 0.6666, 0.056], ["Ga", 0.3335, 0.0, 0.0564], ["Ga", 0.1667, 0.1661, 0.0563], ["Ga", 0.3331, 0.4985, 0.0561], ["Ga", 0.5012, 0.8341, 0.0565], ["Ga", 0.501, 0.3337, 0.0556], ["Ga", 0.6677, 0.6667, 0.0559], ["Ga", 0.8337, 0.9997, 0.0563], ["Ga", 0.6681, 0.168, 0.0555], ["Ga", 0.8336, 0.499, 0.0556], ["Ga", 0.0009, 0.8333, 0.0563], ["Ga", 1.0, 0.3324, 0.0559], ["N", 0.0, 0.5, 0.07], ["N", 0.1667, 0.8333, 0.07], ["N", 0.0, 0.0, 0.07], ["N", 0.1667, 0.3333, 0.07], ["N", 0.3333, 0.6667, 0.07], ["N", 0.3333, 0.1667, 0.07], ["N", 0.5, 0.5, 0.07], ["N", 0.6667, 0.8333, 0.07], ["N", 0.5, 0.0, 0.07], ["N", 0.6667, 0.3333, 0.07], ["N", 0.8333, 0.6667, 0.07], ["N", 0.8333, 0.1667, 0.07], ["Ga", 0.0, 0.5, 0.1124], ["Ga", 0.1667, 0.8333, 0.1124], ["Ga", 0.0, 0.0, 0.1124], ["Ga", 0.1667, 0.3333, 0.1124], ["Ga", 0.3333, 0.6667, 0.1124], ["Ga", 0.3333, 0.1667, 0.1124], ["Ga", 0.5, 0.5, 0.1124], ["Ga", 0.6667, 0.8333, 0.1124], ["Ga", 0.5, 0.0, 0.1124], ["Ga", 0.6667, 0.3333, 0.1124], ["Ga", 0.8333, 0.6667, 0.1124], ["Ga", 0.8333, 0.1667, 0.1124], ["N", 0.1667, 0.6667, 0.1262], ["N", 0.3333, 1.0, 0.1262], ["N", 0.1667, 0.1667, 0.1262], ["N", 0.3333, 0.5, 0.1262], ["N", 0.5, 0.8333, 0.1262], ["N", 0.5, 0.3333, 0.1262], ["N", 0.6667, 0.6667, 0.1262], ["N", 0.8333, 1.0, 0.1262], ["N", 0.6667, 0.1667, 0.1262], ["N", 0.8333, 0.5, 0.1262], ["N", 0.0, 0.8333, 0.1262], ["N", 1.0, 0.3333, 0.1262], ["Ga", 0.1667, 0.6667, 0.1686], ["Ga", 0.3333, 1.0, 0.1686], ["Ga", 0.1667, 0.1667, 0.1686], ["Ga", 0.3333, 0.5, 0.1686], ["Ga", 0.5, 0.8333, 0.1686], ["Ga", 0.5, 0.3333, 0.1686], ["Ga", 0.6667, 0.6667, 0.1686], ["Ga", 0.8333, 1.0, 0.1686], ["Ga", 0.6667, 0.1667, 0.1686], ["Ga", 0.8333, 0.5, 0.1686], ["Ga", 0.0, 0.8333, 0.1686], ["Ga", 1.0, 0.3333, 0.1686], ["N", 0.0, 0.5, 0.1824], ["N", 0.1667, 0.8333, 0.1824], ["N", 0.0, 0.0, 0.1824], ["N", 0.1667, 0.3333, 0.1824], ["N", 0.3333, 0.6667, 0.1824], ["N", 0.3333, 0.1667, 0.1824], ["N", 0.5, 0.5, 0.1824], ["N", 0.6667, 0.8333, 0.1824], ["N", 0.5, 0.0, 0.1824], ["N", 0.6667, 0.3333, 0.1824], ["N", 0.8333, 0.6667, 0.1824], ["N", 0.8333, 0.1667, 0.1824], ["Ga", 0.0, 0.5, 0.2248], ["Ga", 0.1667, 0.8333, 0.2248], ["Ga", 0.0, 0.0, 0.2248], ["Ga", 0.1667, 0.3333, 0.2248], ["Ga", 0.3333, 0.6667, 0.2248], ["Ga", 0.3333, 0.1667, 0.2248], ["Ga", 0.5, 0.5, 0.2248], ["Ga", 0.6667, 0.8333, 0.2248], ["Ga", 0.5, 0.0, 0.2248], ["Ga", 0.6667, 0.3333, 0.2248], ["Ga", 0.8333, 0.6667, 0.2248], ["Ga", 0.8333, 0.1667, 0.2248], ["N", 0.1667, 0.6667, 0.2386], ["N", 0.3333, 1.0, 0.2386], ["N", 0.1667, 0.1667, 0.2386], ["N", 0.3333, 0.5, 0.2386], ["N", 0.5, 0.8333, 0.2386], ["N", 0.5, 0.3333, 0.2386], ["N", 0.6667, 0.6667, 0.2386], ["N", 0.8333, 1.0, 0.2386], ["N", 0.6667, 0.1667, 0.2386], ["N", 0.8333, 0.5, 0.2386], ["N", 0.0, 0.8333, 0.2386], ["N", 1.0, 0.3333, 0.2386], ["H", 0.3333, 1.0, 0.2607], ["H", 0.1667, 0.1667, 0.2607], ["H", 0.3333, 0.5, 0.2607], ["H", 0.5, 0.8333, 0.2607], ["H", 0.6667, 0.6667, 0.2607], ["H", 0.6667, 0.1667, 0.2607], ["H", 0.8333, 0.5, 0.2607], ["H", 0.0, 0.8333, 0.2607], ["H", 1.0, 0.3333, 0.2607], ["O", 0.1376, 0.4386, 0.9105], ["Ti", 0.4885, 0.8418, 0.6685], ["Mg", 0.0089, 0.5298, 0.7186], ["O", 0.4883, 0.0111, 0.6465], ["Mg", 0.1614, 0.6748, 0.6664], ["Mg", 0.6656, 0.1681, 0.9413], ["O", 0.3198, 0.1648, 0.6471], ["O", 0.9883, 0.182, 0.6914], ["O", 0.7697, 0.6368, 0.8573], ["Mg", 0.0744, 0.4291, 0.8699], ["Ti", 0.8432, 0.2507, 0.8269], ["O", 0.0637, 0.9073, 0.8044], ["O", 0.6715, 0.8308, 0.9591], ["O", 0.8329, 0.1829, 0.6484], ["O", 0.1862, 0.8466, 0.9597], ["O", 0.6214, 0.8142, 0.7969], ["O", 0.5602, 0.0475, 0.7796], ["Ti", 0.81, 0.5067, 0.6736], ["O", 0.5134, 0.5353, 0.9596], ["Mg", 0.1902, 0.6294, 0.935], ["Mg", 0.3526, 0.0187, 0.9399], ["O", 0.0495, 0.7968, 0.8611], ["Mg", 0.2062, 0.8841, 0.833], ["Mg", 0.6608, 0.1698, 0.6712], ["O", 0.0197, 0.4749, 0.9595], ["O", 0.1832, 0.4187, 0.7441], ["O", 0.9979, 0.4966, 0.6468], ["Ti", 0.3366, 0.4983, 0.8973], ["Ti", 0.9169, 0.6207, 0.8805], ["O", 0.3777, 0.008, 0.856], ["Ti", 0.9859, 0.8382, 0.6752], ["O", 0.6952, 0.3976, 0.7617], ["O", 0.9423, 0.493, 0.8631], ["O", 0.8849, 0.6704, 0.9614], ["Mg", 0.9048, 0.7875, 0.8311], ["O", 0.7277, 0.9245, 0.9049], ["Mg", 0.9495, 0.0537, 0.7265], ["O", 0.3255, 0.3319, 0.9133], ["O", 0.5051, 0.0228, 0.9627], ["O", 0.138, 0.2831, 0.9605], ["Mg", 0.8176, 0.0005, 0.668], ["O", 0.1476, 0.3345, 0.6466], ["Ti", 0.3306, 0.5203, 0.7168], ["Ti", 0.3705, 0.9015, 0.7738], ["Mg", 0.8444, 0.0736, 0.8754], ["O", 0.3326, 0.3899, 0.6949], ["O", 0.4003, 0.2702, 0.7556], ["Mg", 0.3038, 0.3965, 0.8263], ["O", 0.545, 0.5996, 0.9062], ["O", 0.4799, 0.4809, 0.6453], ["O", 0.1632, 0.997, 0.6908], ["O", 0.2425, 0.7837, 0.7999], ["O", 0.7178, 0.3287, 0.8155], ["O", 0.0413, 0.6772, 0.9161], ["O", 0.6759, 0.3501, 0.9575], ["Ti", 0.6918, 0.9815, 0.7823], ["Mg", 0.1377, 0.507, 0.7795], ["O", 0.9898, 0.9683, 0.9606], ["Mg", 0.5471, 0.2341, 0.7854], ["O", 0.9034, 0.951, 0.8547], ["O", 0.862, 0.3705, 0.6929], ["O", 0.9035, 0.8415, 0.9123], ["Mg", 0.1994, 0.0636, 0.7824], ["Mg", 0.8614, 0.4882, 0.9385], ["O", 0.178, 0.0175, 0.9172], ["O", 0.8462, 0.6694, 0.6491], ["O", 0.137, 0.1372, 0.7458], ["Mg", 0.5789, 0.8604, 0.7246], ["Ti", 0.2009, 0.1818, 0.9351], ["O", 0.9822, 0.6633, 0.6923], ["Ti", 0.3774, 0.1834, 0.8411], ["Mg", 0.5723, 0.434, 0.7363], ["O", 0.8765, 0.6292, 0.8008], ["Mg", 0.7313, 0.7506, 0.8865], ["O", 0.2765, 0.4796, 0.8609], ["Mg", 0.4662, 0.6575, 0.778], ["Mg", 0.0288, 0.1063, 0.828], ["O", 0.7657, 0.5232, 0.9065], ["Mg", 0.3302, 0.5052, 0.6589], ["Ti", 0.3249, 0.0045, 0.6709], ["O", 0.8475, 0.2992, 0.9185], ["O", 0.3555, 0.6684, 0.9628], ["Ti", 0.8455, 0.469, 0.7862], ["O", 0.839, 0.1093, 0.8046], ["O", 0.4548, 0.6969, 0.6968], ["O", 0.9844, 0.9875, 0.6474], ["O", 0.9656, 0.3981, 0.8021], ["O", 0.7583, 0.9741, 0.7464], ["O", 0.8856, 0.8854, 0.6975], ["O", 0.6706, 0.3436, 0.649], ["Mg", 0.0639, 0.9686, 0.8804], ["O", 0.1826, 0.2294, 0.7989], ["O", 0.8337, 0.1315, 0.9589], ["Ti", 0.5069, 0.6847, 0.9414], ["O", 0.4444, 0.1531, 0.6944], ["O", 0.3659, 0.098, 0.8055], ["O", 0.9818, 0.2481, 0.8503], ["O", 0.1564, 0.8439, 0.647], ["O", 0.4642, 0.3674, 0.8265], ["O", 0.2555, 0.9476, 0.7541], ["Ti", 0.2596, 0.3207, 0.7644], ["Mg", 0.4912, 0.3397, 0.669], ["O", 0.3684, 0.6685, 0.9117], ["O", 0.5163, 0.091, 0.9113], ["Ti", 0.0185, 0.8115, 0.9387], ["O", 0.9917, 0.1388, 0.915], ["O", 0.463, 0.5365, 0.7446], ["O", 0.2023, 0.132, 0.8524], ["O", 0.0173, 0.574, 0.7594], ["O", 0.7096, 0.1273, 0.8571], ["O", 0.6418, 0.8559, 0.6458], ["Ti", 0.8454, 0.9751, 0.9353], ["Mg", 0.2886, 0.1048, 0.726], ["O", 0.5436, 0.2694, 0.8667], ["Ti", 0.5453, 0.1094, 0.8739], ["Mg", 0.1472, 0.1643, 0.6671], ["Mg", 0.0625, 0.7571, 0.7797], ["O", 0.3306, 0.8526, 0.6863], ["O", 0.1515, 0.5085, 0.6927], ["Ti", 0.9931, 0.3035, 0.9349], ["Ti", 0.9963, 0.3373, 0.6726], ["Mg", 0.6575, 0.441, 0.8434], ["O", 0.3025, 0.4979, 0.7929], ["Mg", 0.5856, 0.4548, 0.9279], ["O", 0.3344, 0.6802, 0.6449], ["O", 0.6334, 0.9853, 0.6909], ["O", 0.6673, 0.4717, 0.6969], ["O", 0.3226, 0.1695, 0.9607], ["O", 0.4238, 0.7893, 0.7543]]}, "definitions": "The barrier for holes is the channel's valence edge less the insulator's, and that for electrons is the insulator's conduction edge less the channel's. By our own rule, the glass's valence edge passes over one filled level for every 20 anions, which in oxides usually puts it 0.2 to 0.7 eV under the highest, and with nitrogen can put it further. Its conduction edge passes over up to as many empty levels that are spread over fewer than ten atoms.", "run_times": ["r²SCAN and HSE06 on the channel's crystal (4 atoms): 11 s on 16 vCPUs (Intel Xeon).", "melt, quench and vibrations of the glass with PET-MAD, 6 runs (120 atoms): 4,976 to 8,808 s each on 4 vCPUs (AMD EPYC).", "r²SCAN relaxation of the glass in the DFT code, 6 runs (120 atoms): 245 to 860 s each on 16 vCPUs (AMD EPYC, Intel Xeon).", "levels of the glass in the DFT code, once with HSE06 and twice with dielectric-dependent PBE0, 6 runs (120 atoms): 356 to 1,437 s each on 16 vCPUs (AMD EPYC, Intel Xeon).", "melt and quench of the insulator on the channel with PET-MAD, 10 runs (297 atoms): 1,451 to 3,775 s each on 16 vCPUs (AMD EPYC).", "r²SCAN relaxation of the stack in the DFT code, 10 runs (387 atoms): 356 to 854 s each on 16 vCPUs (Intel Xeon)."]}